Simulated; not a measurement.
{"formula": "LaYCr2C3", "space_group": "Cm", "property": "orbital make-up of the electronic states", "method": {"name": "r²SCAN, with Löwdin's projections of the states", "program": "our DFT code", "known_error": "In our tests on 61 crystals, our DFT code and VASP agreed within 0.05 eV on a centre and 1 point on a share nine times in ten, but another choice of orbitals often changes a share by 10 to 60% of itself, and typically moves a centre by 0.1 eV, or by 0.3 for an early metal's d and 0.7 for a metal's p."}, "notes": ["Our DFT code projects the states on free atoms' orbitals, made orthogonal by Löwdin's method, and our own script averages over energy, so counts and shares are approximate.", "A shell's centre is the mean energy of the middle 80% of its filled states, over all its element's atoms, and its marks are the means around their 10% and 90% points. Its count includes its share of the bonds, so a formally empty shell has one too.", "Energies are from the Fermi level, and states are counted down to −12 eV, or −17 for La 5d, Y 4d, Cr 3d and C 2p. A shell may have gaps between its marks, so its centre is a mean and needn't be a level. Weight in a distant band can pull a mark far out, and the centre too.", "Densities of states are of both spins, and are converged to about 5%, except beside narrow peaks and in dips. Those at the Fermi level are averaged over about 0.1 eV, so beside a steep edge they take in its tail.", "The rest of the states lies in shells that aren't named, such as most elements' outer s, or in no orbital, as between the atoms. Most metals' empty p shells aren't projected on, so their neighbours' counts and shares take in part of that weight.", "The d shells of La and Y are wide enough to take in part of the neighbours' states, so their weight in the filled states and at the Fermi level can be too high.", "The f shell of La is empty in the free atom, so its count is mixed in from other states, and its weight in the filled states and at the Fermi level depends much on the projection.", "The remaining notes are on the crystal's structure and ground state.", "r²SCAN puts the magnetic metals Cr, Fe and Co too low in energy beside many of their compounds, so one that has been made can seem unstable, most of all where that element is among its competing phases.", "r²SCAN can give a metal moments that are too large, or that the real one lacks, and can choose the wrong order."], "values": {"filled_shells": {"La 5d": {"electrons_per_atom": 2.1, "centre_eV": null, "lower_mark_eV": null, "upper_mark_eV": -0.4}, "La 4f": {"electrons_per_atom": 0.2, "centre_eV": -2.3, "lower_mark_eV": -6.7, "upper_mark_eV": -0.3}, "Y 4d": {"electrons_per_atom": 1.9, "centre_eV": null, "lower_mark_eV": null, "upper_mark_eV": -0.4}, "Cr 3d": {"electrons_per_atom": 5.0, "centre_eV": -2.71, "lower_mark_eV": null, "upper_mark_eV": -0.5}, "C 2p": {"electrons_per_atom": 3.2, "centre_eV": -3.47, "lower_mark_eV": -4.9, "upper_mark_eV": -2.0}}, "states_at_the_fermi_level_per_eV_per_atom": 0.48, "mean_states_per_eV_per_atom_in_ranges_from_the_fermi_level": {"−1.5 to 0 eV": 0.57, "−0.3 to 0 eV": 0.51, "0 to 0.3 eV": 0.57, "0 to 1.5 eV": 0.61}, "shares_at_the_fermi_level_percent": {"Cr 3d": 58, "La 5d": 14, "Y 4d": 14, "C 2p": 8, "La 4f": 2, "the rest": 5}, "states_at_the_fermi_level_per_eV_per_atom_of_its_element": {"La 5d": 0.47, "La 4f": 0.064, "Y 4d": 0.46, "Cr 3d": 0.98, "C 2p": 0.09}}, "structure": {"cell": {"a": 10.449, "b": 3.482, "c": 5.735, "beta": 104.68}, "sites": [["La", "2a", 0, 0, 0], ["Y", "2a", 0.2042, 0, 0.6394], ["Cr", "2a", 0.443, 0, 0.4301], ["Cr", "2a", 0.7591, 0, 0.2276], ["C", "2a", 0.3035, 0, 0.1081], ["C", "2a", 0.6038, 0, 0.338], ["C", "2a", 0.8899, 0, 0.5397]], "relaxed_in": "r²SCAN", "starting_structure": "a calculated one from the Open Quantum Materials Database"}, "ground_state": {"method": "r²SCAN", "program": "our DFT code", "energy_above_hull_meV_per_atom": 43, "magnetic_order": "antiferromagnetic"}, "notes_on_the_results": {"notes": ["Part of La 5d lies far down, among the s bands, which pull its lower mark down to −9.7 eV, and can pull its centre too, which comes out at −3.17 eV, so neither is given as a value.", "Part of Y 4d lies far down, among the s bands, which pull its lower mark down to −9.8 eV, and can pull its centre too, which comes out at −3.12 eV, so neither is given as a value.", "Part of Cr 3d lies far down, among the s bands, which pull its lower mark down to −6.5 eV, so that isn't given as a value.", "Within 1.5 eV of the Fermi level the density of states, per eV and atom and averaged over about 0.1 eV, is highest (0.93) at +0.70 eV. Unaveraged, it is under 0.002, as in a gap or a very light band, from about −1.73 to −1.48 eV."]}, "run_times": {"this_property": ["Our DFT code, r²SCAN single point with density of states (14 atoms, 280 k-points, 1,596-point k-mesh for the density of states, spin-polarised): 3.5 min on 16 vCPUs (AMD EPYC)."]}}